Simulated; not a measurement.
{"property": "binding energies and charge levels of a defect pair", "host": "3C-SiC", "formula": "SiC", "space_group": "F-43m", "defect": "P on a site of Si next to P on a site of Si", "symbol": "P_Si–P_Si", "method": "The defects' values and the gaps are calculated by DFT, and not measured. The main ones are the hybrid HSE06's, with r²SCAN's beside them where those were obtained. The program is the DFT code, a plane-wave PAW code, at 420 eV, with one mean-value k-point in each supercell. In every functional the cell is held at r²SCAN's lattice, and the host's sites and the distances between them are r²SCAN's. At each charge r²SCAN relaxed many starts in the small cell (sites, bonds made or broken, spins and random moves), and the best of those in the main cell. HSE06 then relaxed the best few at the charges that might be stable, with further starts where a carrier might settle on one atom. In the main cell the lowest states' energies add r²SCAN's change from that k-point to a 2×2×2 mesh. Charged cells have Kumagai and Oba's correction (Phys. Rev. B 89, 195205), by our own code, with the static permittivity. Band edges are the perfect crystal's in the same functional, a hybrid's from a coarse mesh plus r²SCAN's change to a fine one, and they aren't shifted to the measured gap. As a check of the size, r²SCAN's lowest structures were relaxed again in the large cell. There is no spin–orbit coupling, dispersion term or vibrational energy. Each run's spin is collinear and fixed. Open shells with no net spin were tried only on dangling bonds in a covalent crystal, or where some moments had turned over by themselves. Holes on separate anions were mostly tried only with parallel spins, so their net spin is undecided.", "known_error": "Against 60 measured levels of pairs, most of them in Si and none a deep one in an oxide, this method's HSE06 missed by 0.09 eV on average and by at most 0.42, so close levels or spins may be in the wrong order, and 14 of the 60 came out metastable or at or beyond a band's edge. Against 18 measured binding energies HSE06 missed by 0.21 eV on average and by at most 0.74, nearly always binding too strongly. Other functionals' values weren't checked against measurements. Levels in wide-gap oxides and nitrides are probably less sure, since they move with the share of exact exchange. The large cell moved about 95% of r²SCAN's levels and bindings by 0.09 eV or less, though it tends to move a layered host's further. Searching 61 defects again, with three times the random moves, found a lower state in HSE06 for 5 of them, by 0.2 to 0.5 eV, and at 7 of 183 stable charges.", "definitions": "The two parts are nearest neighbours of their kinds of site, and an interstitial lies beside its partner or on an atom beside it. A binding energy is the separate parts' energy less the pair's, so it's positive where they attract. At a fixed charge the parts share it in the cheapest way that their counted states allow, which may leave a hole (h⁺) or an electron (e⁻) to the crystal. At a given Fermi level each has its own stable charge, and electrons come and go at that level. A neutral defect is the lowest of its neutral state and its charged ones with their carriers given to the crystal, at the band's edge or self-trapped. Each charge has the lowest sites, shape and spin that were found for it, so a level may join states on unlike sites. Levels are thermodynamic. Stable charges, structures and unlabelled values are HSE06's. A level at or just beyond an edge is of a localised state, and may lie inside the real gap, above all where HSE06's is too narrow. Another functional's values are for the same charges, from its own valence band, and may lie outside its own gap. They're left out where no such state was obtained in it, or its lowest isn't counted. A state isn't counted if a carrier has over 30% of its weight spread on the far half of the atoms, so shallow, hydrogen-like levels are missing, and such a donor or acceptor shows as charged across the gap. Nor is one in which the host breaks down at an extreme charge, by joining its anions with more holes than the parts bring or by further atoms leaving their sites, though most that have a milder charge's shape do count, as do most pairs with v_O at +2. Such states weren't searched in full. A state's energy is its cell's less the perfect cell's, with its electrons exchanged at the valence band's top and no reservoir for its atoms. Its nearest atoms are in Å from its middle. An atom's moment is the spin in its share of the cell, which can be a neighbour's dangling bond's. A small v is a vacancy.", "notes_with_values_in_HSE06_unless_they_name_another_method": [], "band_gap_eV": {"HSE06": 2.23, "r2SCAN": 1.71}, "binding_energies": {"at_fixed_charge": [{"reaction": "P_Si(+1) + P_Si(+1) → P_Si–P_Si(+2)", "binding_eV": {"HSE06": -0.48, "r2SCAN": -0.47, "r2SCAN_in_the_large_cell": -0.48}}], "by_fermi_level_in_HSE06": [{"fermi_level": "the valence band's top", "reaction": "P_Si(+1) + P_Si(+1) → P_Si–P_Si(+2)", "binding_eV": {"HSE06": -0.48}}, {"fermi_level": "mid-gap", "reaction": "P_Si(+1) + P_Si(+1) → P_Si–P_Si(+2)", "binding_eV": {"HSE06": -0.48}}, {"fermi_level": "the conduction band's bottom", "reaction": "P_Si(+1) + P_Si(+1) → P_Si–P_Si(+2)", "binding_eV": {"HSE06": -0.48}}], "between_neutral_defects_in_HSE06": {"binding_eV": {"HSE06": -0.48}, "with_their_carriers_in_the_crystal": ["P_Si–P_Si(+2)", "P_Si(+1)"]}, "further_apart_in_r2SCAN": {"charge": 2, "about": "Some pairings beyond nearest neighbours, on the nearest pair's kinds of site, each relaxed once at its spin, with no search. A negative energy means that it's bound more strongly.", "pairings": [{"sites_apart_Å": 4.36, "energy_above_the_nearest_pair_eV": {"r2SCAN": -0.17}}]}}, "stable_charges_in_HSE06": [2], "charge_transition_levels": [], "parts_alone": {"P_Si": {"stable_charges_in_HSE06": [1], "charge_transition_levels": []}}, "states": [{"method": "HSE06, with r²SCAN's change to the finer mesh in its energy", "charge": 2, "stable_for_fermi_levels_eV": [0.0, 2.23], "net_spin_μB": 0, "structure": "One P lies on a 4-fold site of Si, with 4 C at 1.81 to 1.86 Å. One P lies on a 4-fold site of Si, with 4 C at 1.81 to 1.86 Å. Those two atoms are 3.08 Å apart.", "energy_eV": {"HSE06": -240.762}, "of_which_Kumagai_Oba_correction_eV": 0.615, "nearest_atoms": ["P -1.09 0.00 -1.09", "P 1.09 0.00 1.09", "C 2.14 -1.03 0.04", "C -2.14 -1.03 -0.04", "C -0.04 -1.03 -2.14", "C 0.04 -1.03 2.14", "C 2.13 1.07 2.13", "C -2.13 1.07 -2.13", "C 0.00 1.04 0.00"]}], "search": {"charges_tried": [0, 1, 2, 3, 4], "r2SCAN_relaxations_in_the_small_cell": 204, "r2SCAN_relaxations_in_the_main_cell": 6, "HSE06_relaxations": 1}, "host_crystal": {"lattice": "relaxed in r²SCAN", "primitive_cell_Å": ["2.1781 -2.1781 0.0000", "-2.1781 0.0000 -2.1781", "2.1781 2.1781 0.0000"], "atoms_Å": ["Si 0.0000 0.0000 0.0000", "C 1.0891 -1.0891 -1.0891"], "static_permittivity_in_r2SCAN_xx_yy_zz": [9.8, 9.8, 9.8], "supercells": {"small": {"atoms": 90, "nearest_image_Å": 10.2}, "main": {"atoms": 216, "nearest_image_Å": 13.1, "matrix": [[-3, 0, 3], [-3, 0, -3], [-3, -6, -3]], "k_point": [0.23, -0.23, -0.25]}, "large": {"atoms": 512, "nearest_image_Å": 17.4}}}, "run_times": ["search of many r²SCAN relaxations, four at a time, in the small cell, 7 runs (90 atoms): 317 to 1,067 s each on 16 vCPUs (AMD EPYC).", "r²SCAN relaxation, in the main cell, 8 runs: 47 to 151 s each on 8 vCPUs (AMD EPYC).", "HSE06 band edges, in the primitive cell (2 atoms): 6 s on 32 vCPUs (AMD EPYC).", "r²SCAN band edges, in the primitive cell, 2 runs (2 atoms): 4 to 17 s each on 32 vCPUs (AMD EPYC).", "HSE06 relaxation, in the main cell, 2 runs: 5 to 6 s each on one H100.", "r²SCAN single point, in the main cell on 2×2×2 k-points, 4 runs: 49 to 61 s each on 16 vCPUs (AMD EPYC).", "r²SCAN single point, in the main cell: 32 s on 8 vCPUs (AMD EPYC).", "r²SCAN relaxation, in the large cell, 2 runs: 6 s each on one H100."]}